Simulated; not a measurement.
{"formula": "Bi12TiO20", "space_group": "I23", "property": "the elastic constants, and the bulk, shear and Young's moduli", "method": {"name": "small strains, starting from the crystal as relaxed in revPBE+D3", "program": "our DFT code", "run_in": "revPBE+D3", "as_run": ["Our DFT code strained the relaxed crystal, in revPBE+D3."], "in_general": "The cell is strained slightly along each independent direction, its atoms are relaxed, and the elastic constants are read from the stresses, in the ground state's own method and magnetic order. The moduli are Hill's means for a dense polycrystal at 0 K. They say how a perfect crystal gives at first, and nothing of when it yields or breaks. Our DFT code, VASP or ABINIT gives the forces and stresses, and our own scripts fit the constants to them. Outside our DFT code they also relax the atoms, and they correct VASP's stress for its cutoff."}, "notes": ["Our DFT code strained the relaxed crystal, in revPBE+D3."], "values": {"bulk_modulus_in_GPa": 60, "shear_modulus_in_GPa": 34, "Young's_modulus_in_GPa": 86}, "structure": {"cell": {"a": 10.171}, "sites": [["Bi", "24f", 0.0134, 0.1753, 0.3195], ["Ti", "2a", 0, 0, 0], ["O", "8c", 0.1927, 0.1927, 0.1927], ["O", "8c", 0.3959, 0.3959, 0.3959], ["O", "24f", 0.0129, 0.3668, 0.7549]], "relaxed_in": "revPBE+D3", "starting_structure": "a calculated one from the Materials Project"}, "notes_on_the_results": {"notes": ["Elastic constants in GPa (atoms relaxed under strains of about 1%): C₁₁ = 126, C₁₂ = 26.9, C₄₄ = 26.3.", "A polycrystal, by Hill's mean: bulk modulus 59.9 GPa, shear modulus 34.0 GPa, Young's modulus 85.7 GPa, Poisson's ratio 0.26."]}, "run_times": {"this_calculation": ["Our DFT code, revPBE+D3 relaxation in a fixed cell for the elastic constants, 3 runs (33 atoms, 32 k-points): from 5 s (1 step) to 78 s (9 steps) on 16 vCPUs (AMD EPYC), summing to 2.3 min."]}}